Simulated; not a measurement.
{"formula": "ZnGa2O4", "space_group": "Imma", "property": "point defect", "of": {"defect": "Ce on Zn's site"}, "method": {"name": "r²SCAN supercell at one k-point, searched from several starting structures in PBEsol, corrected for its size, and set against HSE06's band edges", "program": "VASP 6.6.1, with our DFT code for the band edges and the permittivity, and pydefect 0.10.1 for the correction", "known_error": "Levels of a 4f shell weren't checked against measurement, but in r²SCAN Eu's lay 1.1 and 2.9 eV nearer the valence band, in two crystals, than an empirical model of spectra puts them; formation energies were 0.5 eV off for Schottky and Frenkel pairs, nearly all in halides, and a like calculation of neutral oxygen vacancies was 0.8 eV off."}, "notes": ["Charges from +2 to 0 were calculated, in a supercell of 84 atoms whose images lie 10.2 Å apart. There, at one mean-value k-point, away from Γ, VASP relaxed ten defect structures with PBEsol, and then, with r²SCAN, the best at each charge that the defect held. A relaxation stops, often at its first step in the second functional, once it is predicted to gain under 4 meV more in the first or 8 meV in the second, and that gain is counted. One that runs out of steps may have up to 50 meV left. The size correction (after Kumagai and Oba) uses a static permittivity of 10.8 to 11.9 by axis.", "Where Ce has a partly filled d or f shell, its levels are less sure, since r²SCAN misplaces such a shell. Spin–orbit coupling is left out, though it is strong in the f shell of Ce.", "The remaining notes are on the crystal's structure and ground state.", "The gap of an oxide of Zn, Cd, In or tetravalent Sn in r²SCAN is often half the real one."], "caution": "Some of these results are doubtful; see the notes after them.", "values": {"host_band_gap_eV": 3.36, "stable_charges": [2, 1], "further_charges_may_be_stable": true, "transition_levels": [{"charges": "+2/+1", "above_valence_band_eV": null, "below_conduction_band_eV": null}], "formation_energy_with_fermi_level_at_valence_band_top_eV": {"+2": -2.19, "+1": null}, "formation_energy_with_fermi_level_in_mid_gap_eV": null, "growth_for_these_energies": {"favours_the_defect": "most", "chemical_potentials_from_elements_at_0_K_eV": {"Ce": -4.61, "Zn": 0.0}, "in_equilibrium_with": ["elemental Zn", "solid ZnO from the Materials Project", "solid Ce₁₁O₂₀ from the Materials Project"]}, "unpaired_electrons": {"+2": 0, "+1": 1}}, "structure": {"cell": {"a": 5.811, "b": 5.934, "c": 8.328}, "sites": [["Zn", "4c", 0.25, 0.25, 0.25], ["Ga", "4a", 0, 0, 0], ["Ga", "4e", 0, 0.25, 0.6347], ["O", "8h", 0, 0.005, 0.2354], ["O", "8i", 0.2352, 0.25, 0.9979]], "relaxed_in": "r²SCAN", "starting_structure": "a guess, made by putting other elements into another crystal's structure, and relaxing or resizing it with learned potentials"}, "ground_state": {"method": "r²SCAN", "program": "our DFT code", "energy_above_hull_meV_per_atom": 57, "magnetic_order": "none"}, "notes_on_the_results": {"notes": ["Aligned by the mean electrostatic potential, HSE06's valence-band top lies 0.99 eV below r²SCAN's, and its conduction-band bottom 0.32 eV above r²SCAN's, whose gap is 2.06 eV with the supercell's settings. Unless it is said below, a deep level stays put while those edges move, so its depth changes by that edge's shift.", "It isn't known whether the defect can turn negative.", "At a charge of +2, it has 6 O at 2.18 to 2.22 Å, where Zn had 6 O at 2.06 to 2.10 Å. At a charge of +1 the defect has the localised electron. 99% of its orbital is on one Ce. The Ce's 6 bonds to O, of 2.18 to 2.22 Å, lengthen by 0.06 Å.", "These energies put the crystal 3 meV per atom above its competing phases of other formulas, which is within the functional's error, so it is taken as level with them, which narrows the chemical potentials' range or fixes them.", "The following capture's numbers are only for information, and aren't settled, since the energy of one of its two charges isn't. At a charge of +1 the defect can capture a hole from the valence-band top, which frees 1.40 eV. The atoms then move, by 0.9 amu^½ Å in mass-weighted distance, and give 0.65 eV to phonons, so the emission peaks at 0.76 eV. Of that relaxation, 0.34 eV is the correction for the cell's size, mostly for the ions' polarisation beyond it. The motion and its forces are only those within the cell. By the forces that set off that motion, the phonons' mean energy is 73 meV, and so the Huang–Rhys factor is 8.9. That makes the band 0.51 eV wide at half its height in the cold, and 0.54 eV at 300 K. The two states' parabolas cross 0.22 eV up, which is the classical barrier to capture without light. Any error in HSE06's gap passes into these energies.", "At a charge of +1 the electron settles deeply on Ce, whose empty levels r²SCAN may put far too low, so that charge's energy and levels aren't settled. Whether a charge more negative than +1 is stable isn't known, since that turns on an energy that this method can't give.", "These numbers aren't settled, and are only for information. With the Fermi level at the valence-band top, the formation energy came out at −0.78 eV at a charge of +1 and 2.55 eV or less at 0. A bound isn't a run's energy, but that of the next charge with a weakly bound carrier added. A localised carrier's energy is from an orbital of the distorted cell without it, and moves with its band edge from r²SCAN to HSE06. Counted from the valence-band top, the runs put the level (+2/+1) at 1.41 eV. In mid-gap the formation energy came out at 0.90 eV.", "O₂ is taken as no richer than at 1000 K and 1 bar, and all else is at 0 K. With the Fermi level less than 1.09 eV above the valence-band top its energy is below zero, so it would form until it had pushed the Fermi level back.", "Only the nearest neighbours are listed, so longer bonds may be left out. HSE06 often makes so wide a gap too narrow, by a few tenths of an eV or, in the widest, by over 2 eV, so levels may lie further from one edge or both than is given, and one just inside the true gap may be missed. The edges' error also passes into the formation energies of charged states, and of those with a shallow or localised carrier.", "The remaining notes are on the crystal's structure and ground state.", "The crystal lies 57 meV per atom above another structure of this formula, one from the Materials Project in space group Fd-3m."]}, "run_times": {"this_property": ["Our DFT code, r²SCAN single point (14 atoms, 4×4×4 k-mesh): 8 s on 4 vCPUs (AMD EPYC).", "Our DFT code, HSE06 single point (14 atoms, 4×4×4 k-mesh): 16 s on 16 vCPUs (AMD EPYC).", "Our DFT code, r²SCAN single point with band energies (14 atoms, 5×5×5 k-mesh, bands at 4 k-points): 12 s on 4 vCPUs (AMD EPYC).", "Our DFT code, r²SCAN DFPT Γ-point phonons, permittivity and Born charges with their ground state (14 atoms, 5×5×5 k-mesh, further k-points of its own for the field's response): 43 s on 16 vCPUs (AMD EPYC).", "pydefect, finite-size charge corrections, 15 runs: 2 to 3 s each on 4 vCPUs, summing to 39 s.", "Its runs, timed or not, include those on the perfect crystal, and any on an element, but not those behind its hull of competing phases."]}}